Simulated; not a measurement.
{"formula": "LiCeCu2P2", "space_group": "P-3m1", "property": "a calculation that gave no result", "of": {"calculation": "magnetocrystalline anisotropy", "settings": {"functional": "r2SCAN", "self-consistent": false}}, "method": {"name": "magnetocrystalline anisotropy, for the crystal as relaxed in r²SCAN", "program": "dft"}, "notes": ["The remaining notes are on the crystal's structure and ground state.", "r²SCAN leaves the 4f electron of trivalent Ce at the Fermi level, which can make an insulator a metal. A partly filled 4f shell has several states in r²SCAN, and a calculation can end in one that is up to 0.1 eV per atom above the lowest.", "r²SCAN can give a metal moments that are too large, or that the real one lacks, and can choose the wrong order."], "caution": "The crystal's structure or ground state is in some doubt; see the notes after the results.", "structure": {"cell": {"a": 4.017, "c": 6.787}, "sites": [["Li", "1a", 0, 0, 0], ["Ce", "1b", 0, 0, 0.5], ["Cu", "2d", "1/3", "2/3", 0.1575], ["P", "2d", "1/3", "2/3", 0.773]], "relaxed_in": "r²SCAN", "starting_structure": "a calculated one from the Materials Project"}, "ground_state": {"method": "r²SCAN", "program": "dft", "energy_above_hull_meV_per_atom": 0, "magnetic_order": "ferromagnetic", "kind_of_order_is_decided_in_this_method": false}, "notes_on_the_results": {"notes": ["The anisotropy is not settled, since the spins' response to spin–orbit coupling could not be solved.", "The remaining notes are on the crystal's structure and ground state.", "The magnetic order is undecided, since the lowest states are too close to rank with confidence."]}, "run_times": {"this_calculation": ["r²SCAN single point with force-theorem magnetic anisotropy, stopped by an error (6 atoms, 450 k-points, spin-polarised): 24 s on 16 vCPUs (AMD EPYC)."]}}